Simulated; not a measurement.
{"formula": "C12H16Br2CuN4O4", "space_group": "P2_1/c", "property": "magnetic ground state among collinear orders", "method": {"name": "r²SCAN+rVV10", "program": "dft", "known_error": "On insulators without a U in our tests, it told rightly whether a magnet has a net moment or is an antiferromagnet in 124 of 135, missed measured ordered moments by 0.4 μB on average, and gave an order to 9 of 22 that really have none. Its competing phases and elements may have used any of our builds. Put on one zero, their energies agreed within 0.13 meV per atom in nine of ten, but about one magnetic run in fifty ended in another state."}, "notes": ["The moments are spins alone, and a site's is that within a sphere whose radius is about 0.4 of its atom's shortest bond.", "A label such as N1 counts that element's sites, in the structure's order.", "r²SCAN binds monovalent Cu in oxides too weakly against divalent Cu and the metal, by about 0.1 eV for each Cu atom in our test against measurement. So it makes Cu₂O unstable against CuO and Cu, though the real one is stable.", "Without a U, the gap in r²SCAN+rVV10 of a compound with moments on an open d shell can be several times too narrow."], "caution": "Some of these results are doubtful; see the notes after them.", "values": {"magnetic_order": "ferromagnetic", "kind_of_order_is_decided_in_this_method": false, "net_moment_μB_per_formula_unit": 1.0, "magnetisation_T": 0.029, "site_moments_μB": {"N1": 0.05, "Cu": 0.69, "O2": 0.05}}, "structure": {"cell": {"a": 6.249, "b": 10.203, "c": 13.649, "beta": 110.45}, "sites": [["N", "4e", 0.2098, 0.1364, 0.0773], ["N", "4e", 0.2612, 0.6412, 0.9996], ["H", "4e", 0.0172, 0.0079, 0.7888], ["H", "4e", 0.126, 0.1392, 0.8432], ["H", "4e", 0.1445, 0.0484, 0.6343], ["H", "4e", 0.2042, 0.5591, 0.9556], ["H", "4e", 0.2543, 0.7093, 0.2725], ["H", "4e", 0.4298, 0.6446, 0.0461], ["H", "4e", 0.4401, 0.5753, 0.7662], ["H", "4e", 0.5078, 0.0285, 0.1217], ["Cu", "2a", 0, 0, 0], ["C", "4e", 0.1084, 0.2477, 0.5784], ["C", "4e", 0.1372, 0.7518, 0.4893], ["C", "4e", 0.2286, 0.1414, 0.6342], ["C", "4e", 0.4332, 0.1225, 0.1283], ["C", "4e", 0.4354, 0.7245, 0.314], ["C", "4e", 0.4606, 0.1565, 0.6897], ["O", "4e", 0.1191, 0.0451, 0.8543], ["O", "4e", 0.2198, 0.6478, 0.537], ["Br", "4e", 0.1785, 0.13, 0.3496]], "relaxed_in": "r²SCAN+rVV10", "starting_structure": "a measured one from the Crystallography Open Database"}, "ground_state": {"method": "r²SCAN+rVV10", "program": "dft", "energy_above_hull_meV_per_atom": 173}, "notes_on_the_results": {"notes": ["The lowest orders that were compared lie within 1 meV per magnetic atom of each other, so in this method the crystal would order only below about 10 K, if at all, unless other pairs of spins couple more strongly.", "Its volume ends 5% smaller than in the measured structure from which it began. The calculation leaves out thermal and zero-point expansion.", "The magnetic order is undecided, since the lowest states are too close to rank with confidence. One of them has opposed spins and no net moment, and the values are for another.", "This is the lowest state found from seven collinear starts. With the full k-points, and relaxed only where that promised a gain, the best other state, in which the share of Cu–Cu pairs that are opposed is none at 6.25 Å and all at 8.52 Å, lies within 0.1 meV per Cu of it."]}}